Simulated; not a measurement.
{"formula": "Sr2BiSbO6", "space_group": "C2/m", "property": "Seebeck coefficient against doping and temperature", "of": {"carriers": "holes"}, "method": {"name": "Boltzmann equation at a constant relaxation time, on r²SCAN's bands with spin–orbit coupling", "program": "The DFT code and BoltzTraP2 26.3.1", "known_error": "In our only tests with gaps over 1 eV in r²SCAN, on three oxides and TiCoSb, whose gaps reach 2.2 eV, it fell short of all 14 measured coefficients, typically by a third."}, "notes": ["BoltzTraP2 interpolated the bands from 461 k-points that symmetry leaves distinct, and misses further points near the edges by about 1 meV.", "Each mass is that of one parabolic band with as many holes and the same conductivity or Seebeck coefficient.", "The values without an axis are for grains of all orientations side by side. In so low a symmetry the axes are the conductivity's principal ones, which are found anew at each doping and temperature.", "While one sign of carrier conducts, the coefficient depends on how the relaxation time changes with energy, and not on its length. The second set of values has scattering in proportion to the density of states, which in doped crystals missed measurements by more, nearly always falling short, and sometimes had the wrong sign.", "The highest power factor is sought among the dopings of 10¹⁷ to 10²¹ per cm³ that give the coefficient the carriers' own sign, and leave the Fermi level within 0.5 eV of the gap.", "Doping only moves the Fermi level in the static crystal's bands, which is crude at 10²¹ per cm³. Phonon drag and polarons are left out, and whether the crystal can be so doped or so heated isn't calculated.", "The remaining notes are on the crystal's structure and ground state.", "With spin–orbit coupling a gap in r²SCAN is usually too narrow, so it needn't be nearer the real one than the gap without."], "values": {"net_doping_per_cm3": [1e+18, 1e+19, 1e+20, 1e+21], "seebeck_coefficient_microvolt_per_K": {"300 K": [618, 420, 226, 62], "600 K": [692, 494, 297, 111], "900 K": [731, 533, 335, 142]}, "seebeck_coefficient_with_scattering_by_density_of_states_microvolt_per_K": {"300 K": [572, 375, 191, 45], "600 K": [658, 460, 265, 82], "900 K": [698, 500, 303, 111]}, "seebeck_coefficient_by_axis_microvolt_per_K": {"best conducting": {"300 K": [619, 422, 228, 61], "600 K": [691, 492, 295, 107], "900 K": [728, 529, 331, 137]}, "second": {"300 K": [618, 420, 226, 58], "600 K": [687, 489, 291, 102], "900 K": [721, 523, 325, 129]}, "third": {"300 K": [604, 406, 217, 98], "600 K": [734, 536, 343, 183], "900 K": [798, 600, 403, 212]}}, "conductivity_over_relaxation_time_1e18_per_ohm_m_s": {"300 K": [0.026, 0.26, 2.6, 23], "600 K": [0.024, 0.24, 2.4, 22], "900 K": [0.022, 0.22, 2.2, 20]}, "conductivity_over_relaxation_time_by_axis_1e18_per_ohm_m_s": {"best conducting": {"300 K": [0.04, 0.39, 3.9, 35], "600 K": [0.036, 0.36, 3.6, 32], "900 K": [0.032, 0.32, 3.2, 29]}, "second": {"300 K": [0.035, 0.35, 3.4, 30], "600 K": [0.031, 0.31, 3.1, 27], "900 K": [0.027, 0.27, 2.7, 23]}, "third": {"300 K": [0.0049, 0.048, 0.46, 4.4], "600 K": [0.0048, 0.048, 0.49, 5.7], "900 K": [0.0057, 0.058, 0.58, 6.7]}}, "fermi_level_below_the_valence_band_top_eV": {"300 K": [-0.12, -0.06, 0.0, 0.13], "600 K": [-0.3, -0.18, -0.05, 0.12], "900 K": [-0.49, -0.31, -0.13, 0.09]}, "conductivity_mass_in_electron_masses": {"300 K": [1.1, 1.1, 1.1, 1.2], "600 K": [1.2, 1.2, 1.2, 1.3], "900 K": [1.3, 1.3, 1.3, 1.4]}, "seebeck_mass_in_electron_masses": {"300 K": [2.6, 2.6, 2.6, 2.1], "600 K": [2.3, 2.3, 2.3, 2.1], "900 K": [2.1, 2.1, 2.1, 1.9]}, "highest_power_factor_over_relaxation_time_1e10_W_per_m_K2_s": {"300 K": 15, "600 K": 31, "900 K": 42}, "doping_at_that_power_factor_per_cm3": {"300 K": 2e+20, "600 K": 5e+20, "900 K": 7e+20}, "seebeck_coefficient_at_that_power_factor_microvolt_per_K": {"300 K": 157, "600 K": 166, "900 K": 176}, "gap_of_these_bands_eV": 2.31}, "structure": {"cell": {"a": 10.149, "b": 5.91, "c": 5.977, "beta": 124.51}, "sites": [["Sr", "4i", 0.246, 0, 0.7297], ["Bi", "2a", 0, 0, 0], ["Sb", "2d", 0, 0.5, 0.5], ["O", "4i", 0.2732, 0, 0.173], ["O", "8j", 0.0576, 0.2641, 0.3309]], "relaxed_in": "r²SCAN", "starting_structure": "a calculated one from the Alexandria database"}, "ground_state": {"method": "r²SCAN", "program": "dft", "energy_above_hull_meV_per_atom": 18, "magnetic_order": "none"}, "notes_on_the_results": {"notes": ["The bands have a gap of 2.31 eV, against a gap of 2.57 eV without spin–orbit coupling.", "Within 0.3 eV of their top, the valence bands have maxima at the zone-boundary point k = (0.5, 0.5, −0.5) (2 valleys). Here k is in the reciprocal axes of the conventional cell. Valleys with a barrier of under 15 meV between them count as one.", "The remaining notes are on the crystal's structure and ground state.", "Another structure of this formula, one from Alexandria in space group P2_1/c, lies 13 meV per atom below the crystal.", "Without spin–orbit coupling, a wide gap in r²SCAN of an oxide of Bi is typically within about 10% of the measured edge of absorption."]}, "run_times": {"this_property": ["r²SCAN+SOC single point with band energies, 3 runs (10 atoms, 4×4×4 k-mesh): from 17 s (bands at 88 k-points) to 33 s (bands at 280 k-points) on 16 vCPUs (AMD EPYC), summing to 70 s.", "BoltzTraP2, band interpolation and Boltzmann transport (10 atoms, 2 bands, 461 irreducible k-points): 6 s on 4 vCPUs (Intel Xeon).", "BoltzTraP2, band interpolation and search for valleys (10 atoms, 2 bands, 461 irreducible k-points): 5 s on 4 vCPUs (Intel Xeon).", "Together these used 19 vCPU-minutes."]}}